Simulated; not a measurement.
{"title": "On β-ZrF₄(100), NbCl₅ hands one Cl to one Zr atom, and leaves with one of the surface's halogen atoms", "sort": "barrier of a ligand exchange", "process": "A model of a step in thermal atomic layer etching. Materials and reagents are varied systematically, so this pair needn't be a known or workable etch.", "equation": "F* + NbCl₅ → Cl* + NbFCl₄", "notation": "A star marks what is bound to the surface. Each gas is the one written molecule, though some would condense or form dimers, as those of Al and Ga do strongly.", "surface": "β-ZrF₄(100). The reacting atom is one of the top Zr atoms, chosen for its low coordination. It starts with 6 F as neighbours, of which 1 F is terminal. Only paths that hand the ligand to that atom were searched.", "series": [{"series": "On fluorides and fluorinated surfaces, NbCl₅ hands one Cl to a metal atom, and leaves with one of the surface's halogen atoms", "what_changes": "the surface", "here": "β-ZrF₄(100)"}, {"series": "On surfaces of ZrF₄, NbCl₅ hands one Cl to a metal atom, and leaves with one of the surface's halogen atoms", "what_changes": "the face or the site", "here": "β-ZrF₄(100)"}, {"series": "On β-ZrF₄(100), a reagent hands one Cl to one Zr atom, and leaves with one of the surface's halogen atoms", "what_changes": "the reagent", "here": "NbCl₅"}], "method": {"slab": "The slab was cut from the crystal, at r²SCAN+rVV10's lattice, as a stoichiometric and nonpolar one whose ending the learned potential PET-MAD chose. Both its sides were relaxed in r²SCAN+rVV10 before its lowest atoms were held. For this record DFT relaxed all but the 54 held atoms of the slab's 160 (Zr₃₂F₁₂₈), in a periodic cell of 12.59 by 12.59 Å at 75° (1.54 nm²) that is 30 Å high.", "dft": "Plane-wave PAW DFT, with a cutoff of 570 eV (around which the plane waves fade out), the Γ point alone, Gaussian smearing of 0.02 eV and a dipole correction. Each gas is one molecule in a box, at the same cutoff. Structures were converged on r²SCAN+rVV10's own forces, to 0.03 eV/Å unless a doubt says otherwise, by our optimiser, in which a learned potential only chooses the next point. Each energy is then a single point with a search for lower electronic states, magnetic ones included. The values in HSE06-D3(BJ), rev-vdW-DF2, RPBE and ωB97M-V are such single points on r²SCAN+rVV10's structures, and not those methods' own minima or saddles. RPBE has no dispersion term, so can put a state that dispersion binds, as it does a large adsorbed molecule, far too high.", "search": "Paths were searched with the potential PET-MAD (PET-MAD-S 1.6, learned from r²SCAN without spin), with D3(BJ) added. From 75 choices of reacting atoms it relaxed 220 poses with the bonds half made, tried to climb from 41 of them to saddles, and drove the bonds from 20 other starts, and found 27 paths, repeats included. The choices were of these sorts: Nb goes to a terminal F of the same Zr atom; Nb goes to a terminal F that isn't bonded to that Zr atom; Nb goes to a bridging F of the same Zr atom; Nb goes to a bridging F that isn't bonded to that Zr atom. 4 of the lowest paths were then tried in the DFT run that gave the path that was first chosen. Each saddle has a negative curvature in DFT, and was followed down on both sides. A lower path, or another reaction altogether, may exist. Any barrier between the gas and the path's start wasn't searched for in DFT. Where a path's products lie above its saddle, it was ranked mostly by their energy in the potential. The potential also searched for deeper bound states, from about 30 starts in which the ligand had already passed. DFT relaxed the deeper bound state itself from a given start, which came from a further such search.", "zero_point_terms": "They are harmonic, from the vibrations of 13 atoms at and around the reacting bonds, with all the others held.", "warnings": "The optimiser's points go through the program's interface for dynamics, which can warn of a trajectory's energy whenever the search jumps to an unrelated structure. A real change of electronic state at a given structure shows against its single point, and is then listed as a doubt."}, "known_errors": ["This sort missed our check against the temperatures at which chlorosilanes begin to exchange Cl for F on fluoride powders, which tests only an order. Over 14 cases, the path's highest point over the free reagent in r²SCAN+rVV10 put 16 of 22 like pairs (73%) in the measured order, where the mark was 75% and chance gives 50%. No other reagent or sort of surface was tested. Si(CH₃)₄, which doesn't react, lay above SiCl₄ on 5 of the 5 fluorides that have both values, where the mark was 5 of 6. No single step's measured barrier was found.", "A search with twice the effort and another seed led DFT to a highest saddle or a product over 0.1 eV lower in 8 of 28 repeated cases (by up to 1.19 eV), and to another sort of outcome in 3. On bare oxides alone, it found a lower one in 4 of 7. A finer k-mesh changed 14 cases' energies by 0.003 eV on average (0.4% of their mean size), and by at most 0.01.", "Molecules and crystals passed our check of the changes between like cases, against measured or tabulated enthalpies, which include the vibrations that these energies lack. r²SCAN+rVV10's mean errors, with their shares of the enthalpies' mean size, were 0.17 eV (5%) for 19 sublimations of halides, 0.10 eV (9%) for 13 gaseous dimers and adducts, 0.31 eV (33%) for 9 gas reactions that each exchange two to four F for Cl (half of it from InF₃ alone) and 0.33 eV (35%) for 4 reactions that form gaseous acetylacetonates. In the first two groups its values mostly lie above the enthalpies. On r²SCAN+rVV10's structures the four shares were 4, 8, 50 and 52% in HSE06-D3(BJ); 11, 10, 39 and 46% in rev-vdW-DF2; 43, 42, 41 and 53% in RPBE; 4, 5, 35 and 24% in ωB97M-V.", "Energies are electronic ones, extrapolated to no smearing, with no zero-point, thermal or entropy terms and no spin–orbit coupling. They hold for this slab and coverage, and the slab's size wasn't varied for this case."], "reacting_bonds": {"site_and_mechanism": "Nb goes to a terminal F of the same Zr atom", "bonds_to_form": ["Cl162–Zr25", "Nb161–F143"], "bonds_to_break": ["Nb161–Cl162"], "bonds_free_to_break_or_stay": ["F143–Zr25"]}, "outcome": "One saddle was found on the path. This path's largest rise is from the adsorbed complex to the products apart. Off this path, a larger rise is the leaving molecule's desorption (with any later settling of the surface), after the exchange, from the most strongly bound state that was found. ", "values": [{"quantity": "barrier", "definition": "The energy of the saddle less that of the adsorbed complex. The path itself starts 0.19 eV above the latter, and no barrier between those two was calculated.", "eV": {"r²SCAN+rVV10": 0.45, "HSE06-D3(BJ)": 0.41, "rev-vdW-DF2": 0.41, "RPBE": 0.26, "ωB97M-V": 0.44}, "agreement": "The slab's 4 methods with dispersion span 0.04 eV, or 9% of r²SCAN+rVV10's value.", "zero_point_term_to_add_eV": {"r²SCAN+rVV10": 0.0}}, {"quantity": "saddle's energy from the gas", "definition": "The energy of the saddle less that of the reactants apart. It's negative where the saddle lies below the gas's level.", "eV": {"r²SCAN+rVV10": -0.81, "HSE06-D3(BJ)": -0.78, "rev-vdW-DF2": -0.48, "RPBE": 0.67, "ωB97M-V": -0.86}, "agreement": "The slab's 4 methods with dispersion agree on the sign, and span 0.38 eV, or 47% of r²SCAN+rVV10's value. RPBE, without dispersion, has the opposite sign to r²SCAN+rVV10.", "zero_point_term_to_add_eV": {"r²SCAN+rVV10": 0.03}}, {"quantity": "reverse barrier", "definition": "The energy of the saddle less that of the path's end.", "eV": {"r²SCAN+rVV10": 0.09, "HSE06-D3(BJ)": 0.06, "rev-vdW-DF2": 0.1, "RPBE": 0.14, "ωB97M-V": 0.11}, "agreement": "The slab's 4 methods with dispersion span 0.05 eV.", "zero_point_term_to_add_eV": {"r²SCAN+rVV10": 0.0}}, {"quantity": "largest rise", "definition": "Each method's own largest rise from one state to a later one, between the reactants and the products, among the path's states that it calculated. In r²SCAN+rVV10 it's from the adsorbed complex to the products apart.", "eV": {"r²SCAN+rVV10": 1.26, "HSE06-D3(BJ)": 1.23, "rev-vdW-DF2": 0.95, "RPBE": 0.67, "ωB97M-V": 1.29}, "agreement": "The slab's 4 methods with dispersion span 0.34 eV, or 27% of r²SCAN+rVV10's value.", "zero_point_term_to_add_eV": {"r²SCAN+rVV10": -0.03}}, {"quantity": "adsorption energy", "definition": "The energy of the adsorbed complex less that of the reactants apart. It's negative where the gas binds. That state is a chemically bound adduct, with Nb161–F144 formed. Only places near the reacting sites were searched.", "eV": {"r²SCAN+rVV10": -1.25, "HSE06-D3(BJ)": -1.19, "rev-vdW-DF2": -0.89, "RPBE": 0.41, "ωB97M-V": -1.3}, "agreement": "The slab's 4 methods with dispersion agree on the sign, and span 0.41 eV, or 33% of r²SCAN+rVV10's value. RPBE, without dispersion, has the opposite sign to r²SCAN+rVV10.", "zero_point_term_to_add_eV": {"r²SCAN+rVV10": 0.04}}, {"quantity": "reaction energy", "definition": "The energy of the products apart less that of the reactants apart. It's negative where the step releases energy. The surface after was relaxed from this path's end, and may not be in its lowest form.", "eV": {"r²SCAN+rVV10": 0.01, "HSE06-D3(BJ)": 0.04, "rev-vdW-DF2": 0.06, "RPBE": 0.13, "ωB97M-V": -0.01}, "agreement": "The slab's 4 methods with dispersion lie on both sides of zero, and span 0.07 eV.", "zero_point_term_to_add_eV": {"r²SCAN+rVV10": 0.0}}, {"quantity": "reaction energy before anything leaves", "definition": "The energy of the path's end less that of the reactants apart.", "eV": {"r²SCAN+rVV10": -0.9, "HSE06-D3(BJ)": -0.84, "rev-vdW-DF2": -0.58, "RPBE": 0.53, "ωB97M-V": -0.98}, "agreement": "The slab's 4 methods with dispersion agree on the sign, and span 0.40 eV, or 44% of r²SCAN+rVV10's value. RPBE, without dispersion, has the opposite sign to r²SCAN+rVV10.", "zero_point_term_to_add_eV": {"r²SCAN+rVV10": 0.03}}, {"quantity": "desorption energy of what leaves", "definition": "The energy of the products apart less that of the path's end. It includes the surface's relaxation afterwards, and no barrier to it was searched for.", "eV": {"r²SCAN+rVV10": 0.91, "HSE06-D3(BJ)": 0.88, "rev-vdW-DF2": 0.64, "RPBE": -0.4, "ωB97M-V": 0.97}, "agreement": "The slab's 4 methods with dispersion agree on the sign, and span 0.33 eV, or 36% of r²SCAN+rVV10's value. RPBE, without dispersion, has the opposite sign to r²SCAN+rVV10.", "zero_point_term_to_add_eV": {"r²SCAN+rVV10": -0.03}}, {"quantity": "energy of the deepest bound state that was found", "definition": "From the reactants apart. DFT relaxed it from a given start. The way into it wasn't calculated. In it the exchange is done, and the molecule that is to leave is still adsorbed. It has the bonds Zr25–F143 2.10, Zr25–Cl162 2.34, F143–Nb161 2.10, F144–Nb161 2.20, Nb161–Cl163 2.26, Nb161–Cl164 2.30, Nb161–Cl165 2.24 and Nb161–Cl166 2.29 Å.", "eV": {"r²SCAN+rVV10": -1.49, "HSE06-D3(BJ)": -1.37, "rev-vdW-DF2": -1.03, "RPBE": 0.46, "ωB97M-V": -1.53}, "agreement": "The slab's 4 methods with dispersion agree on the sign, and span 0.50 eV, or 34% of r²SCAN+rVV10's value. RPBE, without dispersion, has the opposite sign to r²SCAN+rVV10."}, {"quantity": "rise from that state", "definition": "The energy of the leaving gas and the surface after the step, less that state's. It is the leaving molecule's desorption (with any later settling of the surface), after the exchange, from the most strongly bound state that was found. It matters only if the molecule reaches that state. The other values count from the path's own states.", "eV": {"r²SCAN+rVV10": 1.5, "HSE06-D3(BJ)": 1.4, "rev-vdW-DF2": 1.09, "RPBE": -0.33, "ωB97M-V": 1.52}, "agreement": "The slab's 4 methods with dispersion span 0.43 eV, or 29% of r²SCAN+rVV10's value. RPBE, without dispersion, has the opposite sign to r²SCAN+rVV10."}], "rate_constants": {"about": "log₁₀ of rates in s⁻¹ over one saddle at one site, by harmonic transition-state theory. Each takes its method's energies, and r²SCAN+rVV10's quantum vibrations of the atoms that the zero-point terms cover, with those under 50 cm⁻¹ raised to that. The spread is that of the methods with dispersion. It isn't the whole error, since tunnelling, other paths, anharmonic motion and the other atoms' entropy are left out. None is given where a barrier is too low for the theory, or from a molecule that the method binds by under 3kT. They haven't been checked against measurements, and aren't rates of growth or etching.", "tables": [{"of": "From the gas over the saddle. It's for a free site and an ideal gas at 1 Torr, and holds while adsorbed molecules mostly desorb again. None is given where they would mostly fill the site. The products lie above this saddle, so the whole step can be far slower.", "rates": [{"celsius": 150, "log10_per_second": {"r²SCAN+rVV10": null, "HSE06-D3(BJ)": null, "rev-vdW-DF2": 4.2, "RPBE": -9.5, "ωB97M-V": null}}, {"celsius": 250, "log10_per_second": {"r²SCAN+rVV10": null, "HSE06-D3(BJ)": null, "rev-vdW-DF2": 3.3, "RPBE": -7.8, "ωB97M-V": null}}, {"celsius": 350, "log10_per_second": {"r²SCAN+rVV10": null, "HSE06-D3(BJ)": null, "rev-vdW-DF2": 2.7, "RPBE": -6.6, "ωB97M-V": null}}]}, {"of": "From the adsorbed complex over the saddle. The molecule can desorb instead, so this doesn't rank gases by how readily they react. The products lie above this saddle, so the whole step can be far slower.", "rates": [{"celsius": 150, "log10_per_second": {"r²SCAN+rVV10": 7.1, "HSE06-D3(BJ)": 7.5, "rev-vdW-DF2": 7.6, "RPBE": null, "ωB97M-V": 7.1}, "spread_in_decades": 0.5}, {"celsius": 250, "log10_per_second": {"r²SCAN+rVV10": 8.1, "HSE06-D3(BJ)": 8.4, "rev-vdW-DF2": 8.5, "RPBE": null, "ωB97M-V": 8.2}, "spread_in_decades": 0.4}, {"celsius": 350, "log10_per_second": {"r²SCAN+rVV10": 8.8, "HSE06-D3(BJ)": 9.1, "rev-vdW-DF2": 9.1, "RPBE": null, "ωB97M-V": 8.8}, "spread_in_decades": 0.3}]}, {"of": "Backwards from the path's end over the saddle. The molecule can desorb instead, so this doesn't rank gases by how readily they react.", "rates": [{"celsius": 150, "log10_per_second": {"r²SCAN+rVV10": 10.9, "HSE06-D3(BJ)": 11.3, "rev-vdW-DF2": 10.8, "RPBE": null, "ωB97M-V": 10.6}, "spread_in_decades": 0.7}, {"celsius": 250, "log10_per_second": {"r²SCAN+rVV10": 11.1, "HSE06-D3(BJ)": 11.4, "rev-vdW-DF2": 11.0, "RPBE": null, "ωB97M-V": 10.9}, "spread_in_decades": 0.5}, {"celsius": 350, "log10_per_second": {"r²SCAN+rVV10": 11.3, "HSE06-D3(BJ)": 11.5, "rev-vdW-DF2": 11.2, "RPBE": null, "ωB97M-V": 11.1}, "spread_in_decades": 0.4}]}]}, "notes": ["The bond Nb161–F143 is already made at the path's start, so the reagent is chemically bound there, and any barrier to that bond's forming is unknown."], "states": {"about": "All of these are r²SCAN+rVV10's, unless a key names another method. An atom's number is its place in the cell, and a bonded neighbour is any atom within about 1.3 times the sum of the covalent radii, which at a saddle can be a mere contact. Energies count from the surface before the step, with any arriving gas far away. An imaginary wavenumber is from DFT's curvature along a direction that the optimiser's model gave, so its size is a lower limit. A slab's gap and edges are those of the whole thin slab at its k-points, surface states and underside included, so they aren't the material's own. Where a molecule has no bound empty level, its LUMO is a state of its box. The dipole is the whole cell's, and is positive where its positive end is on top.", "in_order": [{"state": "the surface before the step", "is": "a minimum", "lengths_Å": {"F143–Zr25": 1.88}, "bonded_neighbours_Å": {"Zr25": "F143 1.88, F133 2.02, F110 2.03, F119 2.04, F124 2.05, F116 2.12", "F143": "Zr25 1.88"}, "bader_charges_e": {"Zr25": 2.88, "F143": -0.65}, "gap_eV": {"r²SCAN+rVV10": 5.56, "HSE06-D3(BJ)": 7.06}, "band_edges_from_the_vacuum_eV": {"r²SCAN+rVV10": {"highest_filled": -10.82, "lowest_empty": -5.26}, "HSE06-D3(BJ)": {"highest_filled": -11.98, "lowest_empty": -4.92}}, "dipole_e_Å": 0.01}, {"state": "the arriving gas", "is": "a molecule of NbCl₅", "lengths_Å": {"Nb161–Cl162": 2.32}, "bonded_neighbours_Å": {"Nb161": "Cl165 2.27, Cl164 2.27, Cl166 2.27, Cl163 2.32, Cl162 2.32", "Cl162": "Nb161 2.32"}, "bader_charges_e": {"Nb161": 2.41, "Cl162": -0.51}, "homo_lumo_gap_eV": {"r²SCAN+rVV10": 3.18, "HSE06-D3(BJ)": 4.05}}, {"state": "the adsorbed complex", "is": "a minimum off the path, the lowest that was found with the gas whole, which may lie at another site", "energy_eV": -1.25, "lengths_Å": {"Nb161–Cl162": 2.59, "Nb161–F144": 2.2, "Cl162–Zr25": 2.65}, "bonded_neighbours_Å": {"Zr25": "F143 1.88, F110 2.07, F119 2.08, F133 2.09, F124 2.10, F116 2.12, Cl162 2.65", "F144": "Zr24 2.02, Nb161 2.20", "Nb161": "F144 2.20, Cl166 2.24, Cl163 2.26, Cl165 2.29, Cl164 2.30, Cl162 2.59", "Cl162": "Nb161 2.59, Zr25 2.65"}, "bader_charges_e": {"Zr25": 2.86, "F144": -0.75, "Nb161": 2.49, "Cl162": -0.63, "sum over the atoms from the gas": 0.1}, "gap_eV": {"r²SCAN+rVV10": 3.14, "HSE06-D3(BJ)": 4.04}, "dipole_e_Å": 0.54, "other_bonds_since_the_reactants": "F144–Nb161 formed"}, {"state": "the path's start", "is": "a minimum", "energy_eV": -1.07, "lengths_Å": {"Cl162–Zr25": 2.6, "Nb161–F143": 2.19, "Nb161–Cl162": 2.6, "F143–Zr25": 2.04}}, {"state": "the saddle", "is": "a saddle", "energy_eV": -0.81, "lengths_Å": {"Cl162–Zr25": 2.42, "Nb161–F143": 2.08, "Nb161–Cl162": 3.55, "F143–Zr25": 2.11}, "angles_deg": {"Nb161–Cl162–Zr25": 78, "F143–Zr25–Cl162": 86, "Cl162–Nb161–F143": 60, "Zr25–F143–Nb161": 134}, "imaginary_wavenumber_per_cm": 47, "bonded_neighbours_Å": {"Zr25": "F116 2.03, F133 2.07, F110 2.07, F119 2.08, F143 2.11, F124 2.13, Cl162 2.42", "F143": "Nb161 2.08, Zr25 2.11", "Nb161": "F143 2.08, Cl163 2.22, Cl166 2.26, Cl164 2.26, Cl165 2.26", "Cl162": "Zr25 2.42"}, "bader_charges_e": {"Zr25": 2.84, "F143": -0.74, "Nb161": 2.48, "Cl162": -0.61}, "gap_eV": {"r²SCAN+rVV10": 2.39, "HSE06-D3(BJ)": 3.36}, "dipole_e_Å": 0.87}, {"state": "the path's end", "is": "a minimum", "energy_eV": -0.9, "lengths_Å": {"Cl162–Zr25": 2.42, "Nb161–F143": 2.08, "Nb161–Cl162": 4.48, "F143–Zr25": 2.09}, "bonded_neighbours_Å": {"Zr25": "F116 2.02, F110 2.07, F133 2.08, F143 2.09, F124 2.12, F119 2.12, Cl162 2.42", "F143": "Nb161 2.08, Zr25 2.09", "Nb161": "F143 2.08, Cl163 2.24, Cl164 2.24, Cl166 2.24, Cl165 2.26", "Cl162": "Zr25 2.42"}, "bader_charges_e": {"Zr25": 2.84, "F143": -0.74, "Nb161": 2.48, "Cl162": -0.62}, "gap_eV": {"r²SCAN+rVV10": 2.2, "HSE06-D3(BJ)": 3.18}, "dipole_e_Å": 1.06}, {"state": "the surface after the step", "is": "a minimum", "lengths_Å": {"Cl162–Zr25": 2.32}, "bonded_neighbours_Å": {"Zr25": "F133 2.02, F110 2.03, F119 2.04, F124 2.05, F116 2.12, Cl162 2.32", "Cl162": "Zr25 2.32"}, "bader_charges_e": {"Zr25": 2.79, "Cl162": -0.56}, "gap_eV": {"r²SCAN+rVV10": 4.13, "HSE06-D3(BJ)": 5.16}, "band_edges_from_the_vacuum_eV": {"r²SCAN+rVV10": {"highest_filled": -9.35, "lowest_empty": -5.22}, "HSE06-D3(BJ)": {"highest_filled": -10.03, "lowest_empty": -4.87}}, "dipole_e_Å": 0.04}, {"state": "the leaving gas", "is": "a molecule of NbCl₄F", "lengths_Å": {"Nb161–F143": 1.87}, "bonded_neighbours_Å": {"F143": "Nb161 1.87", "Nb161": "F143 1.87, Cl163 2.27, Cl164 2.27, Cl166 2.27, Cl165 2.32"}, "bader_charges_e": {"F143": -0.61, "Nb161": 2.54}, "homo_lumo_gap_eV": {"r²SCAN+rVV10": 3.64, "HSE06-D3(BJ)": 4.54}}]}, "structures": {"about": "Positions in Å of the reacting groups and the atoms that hold them, with the vacuum along +z. The minima and saddles are r²SCAN+rVV10's. The slab is periodic in its plane, so two bonded atoms may be printed a cell apart.", "the path's start": "Zr25 15.18 11.86 17.94; F110 17.04 11.01 18.11; F116 16.00 12.85 16.33; F119 13.24 11.70 17.29; F124 15.22 10.37 16.48; F133 14.42 13.73 18.18; F143 14.47 10.48 19.27; Nb161 14.56 10.93 21.41; Cl162 16.12 12.65 20.24; Cl163 13.08 9.26 21.70; Cl164 12.99 12.53 20.88; Cl165 14.92 11.67 23.50; Cl166 16.43 9.60 21.33", "the saddle": "Zr25 15.21 11.93 17.90; F110 17.00 10.90 18.12; F116 15.99 12.83 16.27; F119 13.25 11.55 17.32; F124 15.24 10.36 16.45; F133 14.15 13.70 18.00; F143 14.53 10.57 19.36; Nb161 14.35 10.62 21.44; Cl162 16.30 13.07 19.74; Cl163 13.03 8.85 21.31; Cl164 13.17 12.52 21.07; Cl165 14.33 10.90 23.68; Cl166 16.52 9.98 21.40", "the path's end": "Zr25 15.30 11.97 17.83; F110 16.87 10.71 18.32; F116 15.92 12.80 16.10; F119 13.30 11.55 17.27; F124 15.28 10.37 16.45; F133 14.13 13.68 18.08; F143 14.49 11.19 19.60; Nb161 13.89 11.19 21.59; Cl162 16.79 13.45 19.03; Cl163 12.82 9.30 21.04; Cl164 13.01 13.19 21.11; Cl165 13.26 11.18 23.76; Cl166 16.09 11.06 22.00", "the deeper bound state": "Zr25 15.15 11.85 17.93; F110 17.07 11.08 18.16; F116 16.04 12.90 16.32; F119 13.28 11.60 17.07; F124 15.32 10.39 16.44; F133 14.12 13.68 17.98; F143 16.06 13.10 19.36; F144 14.95 15.71 19.48; Nb161 16.02 14.48 20.95; Cl162 14.42 10.41 19.63; Cl163 15.86 16.20 22.40; Cl164 17.80 15.33 19.76; Cl165 17.16 13.03 22.23; Cl166 13.91 13.66 21.27"}, "run_times": ["search for a molecule's low forms with the learned potential OrbMol-v2, 2 runs (6 atoms): 14 to 24 s each on 8 vCPUs (AMD EPYC, Intel Xeon).", "search for the step's paths with the learned potential PET-MAD and D3(BJ) (166 atoms): 10,826 s on 16 vCPUs (Intel Xeon).", "r²SCAN+rVV10 relaxation, with the learned potential PET-MAD choosing the steps, 19 runs (160 to 166 atoms): 44 to 413 s each on 16 vCPUs (AMD EPYC, AMD EPYC 9755, Intel Xeon, Intel Xeon 6975P-C).", "r²SCAN+rVV10 single point, with a search for lower electronic states, 27 runs (160 to 166 atoms): 111 to 479 s each on 16 vCPUs (AMD EPYC, AMD EPYC 9755, Intel Xeon, Intel Xeon 6975P-C, Intel Xeon Platinum 8488C).", "r²SCAN+rVV10 relaxation of a molecule in the DFT code, with the learned potential PET-MAD choosing the steps, 3 runs (6 atoms): 37 to 47 s each on 8 vCPUs (AMD EPYC, Intel Xeon).", "r²SCAN+rVV10 single point of a molecule in the DFT code, with a search for lower electronic states, 6 runs (6 atoms): 41 to 87 s each on 8 vCPUs (AMD EPYC, AMD EPYC 9755).", "r²SCAN+rVV10 search for saddles and their ends in the DFT code, with the learned potential PET-MAD choosing the steps, 2 runs (166 atoms): 2,097 to 3,370 s each on 16 vCPUs (Intel Xeon, Intel Xeon Platinum 8259CL).", "rev-vdW-DF2 single point of a molecule in the DFT code, with a search for lower electronic states, 4 runs (6 atoms): 18 to 49 s each on 8 vCPUs (AMD EPYC, Intel Xeon).", "RPBE single point of a molecule in the DFT code, with a search for lower electronic states, 4 runs (6 atoms): 19 to 26 s each on 8 vCPUs (AMD EPYC, Intel Xeon).", "HSE06-D3(BJ) single point of a molecule in the DFT code, with a search for lower electronic states, 2 runs (6 atoms): 21 to 22 s each on 8 vCPUs (AMD EPYC).", "ωB97M-V single point of a molecule in the DFT code, with a search for lower electronic states, 2 runs (6 atoms): 48 to 125 s each on 8 vCPUs (AMD EPYC, Intel Xeon).", "rev-vdW-DF2 single point, with a search for lower electronic states, 5 runs (160 to 166 atoms): 52 to 169 s each on 16 vCPUs (AMD EPYC, AMD EPYC 9755, Intel Xeon).", "RPBE single point, with a search for lower electronic states, 5 runs (160 to 166 atoms): 42 to 91 s each on 16 vCPUs (AMD EPYC, AMD EPYC 9755, Intel Xeon).", "HSE06-D3(BJ) single point, with a search for lower electronic states, 3 runs (160 atoms): 20 to 23 s each on one H200.", "ωB97M-V single point, with a search for lower electronic states, 3 runs (160 atoms): 55 to 68 s each on one H200.", "rev-vdW-DF2 single points on 5 structures in the DFT code, with a search for lower electronic states (166 atoms): 364 s on 16 vCPUs (AMD EPYC).", "RPBE single points on 5 structures in the DFT code, with a search for lower electronic states (166 atoms): 457 s on 16 vCPUs (AMD EPYC 9755).", "HSE06-D3(BJ) single points on 5 structures in the DFT code, with a search for lower electronic states (166 atoms): 113 s on one H100.", "ωB97M-V single points on 5 structures in the DFT code, with a search for lower electronic states (166 atoms): 13,503 s on 16 vCPUs (AMD EPYC).", "r²SCAN+rVV10 force constants by finite differences in the DFT code, 10 runs (160 to 166 atoms): 465 to 2,616 s each on 16 vCPUs (AMD EPYC, AMD EPYC 9755, Intel Xeon).", "r²SCAN+rVV10 force constants by finite differences in the DFT code, 2 runs (6 atoms): 137 to 239 s each on 8 vCPUs (AMD EPYC, Intel Xeon).", "HSE06-D3(BJ) single point, with a search for lower electronic states, 2 runs (166 atoms): 23 to 25 s each on one H100.", "ωB97M-V single point, with a search for lower electronic states, 2 runs (166 atoms): 58 to 60 s each on one H100.", "search for bound states with the learned potential PET-MAD and D3(BJ), 2 runs (166 atoms): 362 to 490 s each on 16 vCPUs (AMD EPYC, Intel Xeon).", "rev-vdW-DF2 single points on 3 structures in the DFT code, with a search for lower electronic states (166 atoms): 512 s on 16 vCPUs (AMD EPYC 9755).", "RPBE single points on 3 structures in the DFT code, with a search for lower electronic states (166 atoms): 321 s on 16 vCPUs (AMD EPYC 9755).", "HSE06-D3(BJ) single points on 3 structures in the DFT code, with a search for lower electronic states (166 atoms): 86 s on one H100.", "ωB97M-V single points on 3 structures in the DFT code, with a search for lower electronic states (166 atoms): 195 s on one H100.", "search for low forms with the learned potential PET-MAD and D3(BJ) (160 atoms): 1,865 s on 16 vCPUs (Intel Xeon).", "r²SCAN+rVV10 relaxation of a molecule in the DFT code, with the learned potential OrbMol-v2 choosing the steps, 3 runs (6 atoms): 25 to 32 s each on 16 vCPUs (AMD EPYC).", "HSE06-D3(BJ) single point of a molecule in the DFT code, with a search for lower electronic states, 2 runs (6 atoms): 12 to 18 s each on one H200.", "ωB97M-V single point of a molecule in the DFT code, with a search for lower electronic states, 2 runs (6 atoms): 17 to 22 s each on one H200."]}